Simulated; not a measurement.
{"formula": "UC10O2N2H10Cl4", "space_group": "P-1", "property": "effective masses", "method": {"name": "r²SCAN+rVV10 without spin–orbit coupling or phonons, as the bare bands' conductivity masses, averaged over each edge's carriers at 300 K", "program": "The DFT code and BoltzTraP2 26.3.1"}, "notes": ["A carrier's mass is the harmonic mean over directions.", "The distance to the next band is the least at one k-point, among the states within 0.1 eV of the edge.", "A density-of-states mass gives the effective density of states at 300 K, and can lie under the conductivity mass where a band isn't parabolic.", "In reality an actinide's 5f bands are much changed by spin–orbit coupling and by correlation, which are left out, so the figures for any edge that is made of them are only a rough guide.", "Coordinates of k are in the reciprocal axes of the conventional cell.", "The remaining notes are on the crystal's structure and ground state.", "In a crystal of molecules, the gap in r²SCAN+rVV10 was typically 35 to 45% narrower than by G₀W₀ in our tests.", "With spin–orbit coupling a gap in r²SCAN+rVV10 is usually too narrow, so it needn't be nearer the real one than the gap without."], "structure": {"cell": {"a": 5.438, "b": 8.581, "c": 8.739, "alpha": 71.08, "beta": 70.86, "gamma": 86.39}, "sites": [["N", "2i", 0.3823, 0.2839, 0.2535], ["H", "2i", 0.1456, 0.4682, 0.172], ["H", "2i", 0.2148, 0.6299, 0.3436], ["H", "2i", 0.2945, 0.7555, 0.4755], ["H", "2i", 0.3543, 0.2227, 0.177], ["H", "2i", 0.3801, 0.896, 0.6596], ["U", "1a", 0, 0, 0], ["C", "2i", 0.265, 0.4261, 0.2539], ["C", "2i", 0.3063, 0.5131, 0.3515], ["C", "2i", 0.418, 0.6981, 0.5513], ["C", "2i", 0.4711, 0.4531, 0.4499], ["C", "2i", 0.4647, 0.7805, 0.6512], ["O", "2i", 0.3265, 0.9437, 0.9228], ["Cl", "2i", 0.0221, 0.926, 0.3171], ["Cl", "2i", 0.1528, 0.3086, 0.9464]], "relaxed_in": "r²SCAN+rVV10", "starting_structure": "a measured one from the Crystallography Open Database"}, "values": {"electron_mass_mₑ": 7.2, "electron_masses_by_direction_mₑ": {"at 3° from b": 4.4, "at 21° from [101]": 8.6, "at 13° from the normal to the bc plane": 14}, "electron_density_of_states_mass_mₑ": 5.6, "effective_density_of_conduction_states_at_300_K_per_cm3": 3.3e+20, "conduction_bottom_at": "zone-boundary point k = (0.5, −0.5, 0)", "distance_to_the_next_conduction_band_eV": 0.05, "hole_mass_mₑ": 4.8, "hole_masses_by_direction_mₑ": {"at 18° from the normal to the bc plane": 2.6, "at 10° from [1−11]": 4.5, "at 11° from [011]": 37}, "hole_density_of_states_mass_mₑ": 4.9, "effective_density_of_valence_states_at_300_K_per_cm3": 2.7e+20, "valence_top_at": "zone-boundary point k = (0.5, 0.5, 0.5)", "distance_to_the_next_valence_band_eV": 0.13}, "ground_state": {"method": "r²SCAN+rVV10", "program": "dft", "energy_above_hull_meV_per_atom": 181, "magnetic_order": "none"}, "notes_on_the_results": {"on_the_method": {"known_error": "We have no test on crystals of molecules or on bands as narrow as its electrons' and holes', whose masses depend strongly on the functional, and whose real carriers often hop as small polarons."}}, "run_times": {"this_property": ["r²SCAN+rVV10 single point with band energies, 4 runs (29 atoms, 36 k-points): from 12 s (bands at 82 k-points) to 24 s (bands at 320 k-points) on 16 vCPUs (AMD EPYC), summing to 76 s.", "BoltzTraP2, band interpolation and Boltzmann transport (29 atoms, 9 bands, 337 irreducible k-points): 5 s on 4 vCPUs (AMD EPYC).", "Together these used 21 vCPU-minutes."]}}